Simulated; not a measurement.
{"formula": "EuO", "space_group": "Fm-3m", "property": "the elastic constants, and the bulk, shear and Young's moduli", "method": {"name": "small strains, starting from the crystal as relaxed in optB88-vdW", "program": "VASP 6.6.1", "run_in": "optB88-vdW", "as_run": ["VASP strained the relaxed crystal, in optB88-vdW."], "in_general": "The cell is strained slightly along each independent direction, its atoms are relaxed, and the elastic constants are read from the stresses, in the ground state's own method and magnetic order. The moduli are Hill's means for a dense polycrystal at 0 K. They say how a perfect crystal gives at first, and nothing of when it yields or breaks. Our DFT code, VASP or ABINIT gives the forces and stresses, and our own scripts fit the constants to them. Outside our DFT code they also relax the atoms, and they correct VASP's stress for its cutoff.", "caveats": ["The ground state's runs didn't search the filling of the open d or f shell, so a state of lower energy, perhaps with a gap, may have been missed."]}, "notes": ["VASP strained the relaxed crystal, in optB88-vdW."], "values": {"bulk_modulus_in_GPa": 105, "shear_modulus_in_GPa": 66, "Young's_modulus_in_GPa": 163}, "structure": {"cell": {"a": 5.04}, "sites": [["Eu", "4a", 0, 0, 0], ["O", "4b", 0.5, 0.5, 0.5]], "relaxed_in": "optB88-vdW", "starting_structure": "a measured one from the Crystallography Open Database"}, "notes_on_the_results": {"notes": ["Elastic constants in GPa (atoms relaxed under strains of about 2%): C₁₁ = 220, C₁₂ = 47.9, C₄₄ = 55.0.", "A polycrystal, by Hill's mean: bulk modulus 105 GPa, shear modulus 65.8 GPa, Young's modulus 163 GPa, Poisson's ratio 0.24."]}, "run_times": {"this_calculation": ["The learned potential PET-OMat, finite-difference Hessian to precondition DFT's relaxation, 3 runs (2 atoms): 1 s each on 4 vCPUs (AMD EPYC), summing to 3 s.", "VASP, optB88-vdW relaxation in a fixed cell for the elastic constants, 3 runs (2 atoms, 23×23×23 k-mesh, spin-polarised, 1 step): 64 s to 7.1 min each on 16 vCPUs (AMD EPYC), summing to 14 min.", "Together these used 3.7 vCPU-hours."]}}